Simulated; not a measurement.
{"formula": "SrCuSb", "space_group": "P-6m2", "property": "Bader charges", "method": {"name": "r²SCAN+rVV10, with Bader's analysis of the density", "program": "our DFT code", "known_error": "In our tests on over 100 crystals, our DFT code's and VASP's mean charges of an element differed by 0.01 e in the median, and by about 0.3 e at most, in perchlorates, where our DFT code's match a calculation with all the electrons."}, "notes": ["A Bader charge is not an oxidation state: in a salt it's usually smaller, and in an alloy it also counts how the atoms share the space.", "Our own script averages the atoms' charges, and gives any maximum of the density on a bond between two like atoms of a non-metal or metalloid to those atoms.", "Electrons between the atoms, as in an electride, count as an atom's unless the density has a maximum there.", "The values leave out spin–orbit coupling."], "caution": "The crystal's structure or ground state is in some doubt; see the notes after the results.", "structure": {"cell": {"a": 4.444, "c": 4.551}, "sites": [["Sr", "1a", 0, 0, 0], ["Cu", "1d", "1/3", "2/3", 0.5], ["Sb", "1f", "2/3", "1/3", 0.5]], "relaxed_in": "r²SCAN+rVV10", "starting_structure": "a calculated one from the Alexandria database"}, "values": {"mean_charges_e": {"Sr": 1.42, "Cu": -0.32, "Sb": -1.09}, "mean_basin_volumes_Å3": {"Sr": 20.1, "Cu": 21.1, "Sb": 36.6}}, "ground_state": {"method": "r²SCAN+rVV10", "program": "our DFT code", "energy_above_hull_meV_per_atom": 36, "magnetic_order": "none"}, "notes_on_the_results": {"notes": ["The remaining notes are on the crystal's structure and ground state.", "The crystal lies 36 meV per atom above another structure of this formula, one from the Materials Project in space group P6_3/mmc."]}, "run_times": {"this_property": ["Our DFT code, r²SCAN+rVV10 single point with Bader charges (3 atoms, 15×15×15 k-mesh): 23 s on 4 vCPUs (AMD EPYC)."]}}